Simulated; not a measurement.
{"formula": "Hf2Fe2Zn", "space_group": "Immm", "property": "relaxed structure and formation energy", "method": {"name": "r²SCAN", "program": "dft", "known_error": "On magnetic metals in our tests, it missed measured formation enthalpies by 0.08 eV per atom and volumes by 2% on average. Its competing phases and elements may have used any of our builds. Put on one zero, their energies agreed within 0.13 meV per atom in nine of ten, but about one magnetic run in fifty ended in another state."}, "notes": ["A learned potential took the relaxation's first steps, and DFT finished it. No distortion of lower symmetry was looked for, except any that an order of spins or orbitals brings, so the crystal may be unstable against one.", "The values with spin–orbit coupling rest on a further run, with no atom moved and the spins started along c. All the others leave it out.", "The hull is built from a list of measured and predicted phases of these elements, in the same method. Most of those were relaxed by a learned potential and then loosely by DFT, which in a few left the potential's cell as it was.", "In our tests the cohesive energies of 22 transition metals missed by 0.4 eV per atom on average, and a compound carries its elements' errors in proportion.", "The states at the Fermi level are averaged over about 0.1 eV.", "The formation energy is relative to hcp Hf, ferromagnetic bcc Fe and hcp Zn.", "Our list of phases has no other structure of this formula, so none was compared.", "r²SCAN puts the magnetic metals Cr, Fe and Co too low in energy beside many of their compounds, so one that has been made can seem unstable, most of all where that element is among its competing phases. In our tests, the formation energies of CoSb, Co₂P, Zr₂Co, HfCo₂, FeGe, FeSi and Cr₃Si lay about 0.1 to 0.2 eV per atom above measured ones, but those of Pt's alloys with Cr or Fe (CrPt₃, FePt, FePt₃ and Fe₃Pt) lay about as far below.", "r²SCAN can give a metal moments that are too large, or that the real one lacks, and can choose the wrong order."], "structure": {"cell": {"a": 3.99, "b": 5.261, "c": 7.628}, "sites": [["Hf", "4i", 0, 0, 0.2958], ["Fe", "4g", 0, 0.2884, 0], ["Zn", "2b", 0, 0.5, 0.5]], "relaxed_in": "r²SCAN", "before_relaxation": {"source": "a calculated one from the Alexandria database", "space_group": "Immm", "cell": {"a": 4.051, "b": 5.163, "c": 7.508}, "sites": [["Hf", "4i", 0, 0, 0.2885], ["Fe", "4g", 0, 0.2934, 0], ["Zn", "2b", 0, 0.5, 0.5]]}}, "values": {"formation_energy_eV_per_atom": -0.068, "energy_above_hull_meV_per_atom": 184, "cohesive_energy_eV_per_atom": 4.77, "band_gap_eV": 0.0, "states_at_fermi_level_per_eV_per_atom": 0.8, "unenhanced_sommerfeld_coefficient_mJ_per_K2_per_mol_of_atoms": 1.89, "density_g_per_cm3": 11.08, "volume_Å3_per_atom": 16.01, "magnetic_order": "antiferromagnetic", "kind_of_order_is_decided_in_this_method": true, "net_moment_μB_per_formula_unit": 0.0, "formation_energy_with_spin_orbit_eV_per_atom": -0.073, "band_gap_with_spin_orbit_eV": 0.0, "states_at_fermi_level_with_spin_orbit_per_eV_per_atom": 0.78, "dimensions_of_bonding": 3, "is_polar": false, "nearest_neighbours_Å": {"Fe–Fe": 2.23, "Fe–Zn": 2.51, "Hf–Fe": 2.72}, "neighbours": {"Hf": "6 Fe (2 at 2.72 and 4 at 2.76 Å), 4 Zn (2 at 3.01 and 2 at 3.06 Å) and 5 Hf (1 at 3.12 and 4 at 3.37 Å)", "Fe": "1 Fe at 2.23 Å, 2 Zn at 2.51 Å and 6 Hf (2 at 2.72 and 4 at 2.76 Å)", "Zn": "4 Fe at 2.51 Å and 8 Hf (4 at 3.01 and 4 at 3.06 Å)"}, "shortest_distances_of_other_pairs_Å": {"Zn–Zn": 3.99}, "lowest_mixture_of_other_formulas": [{"formula": "HfFe2", "space_group": "Fd-3m", "share_of_atoms": 0.6, "formation_energy_eV_per_atom": -0.256, "structure_is_from": "the Materials Project"}, {"formula": "Hf6Zn7", "space_group": "R-3m", "share_of_atoms": 0.325, "formation_energy_eV_per_atom": -0.256, "structure_is_from": "OQMD"}, {"formula": "Hf2Zn", "space_group": "I4/mmm", "share_of_atoms": 0.075, "formation_energy_eV_per_atom": -0.202, "structure_is_from": "the Materials Project"}], "energy_above_that_mixture_meV_per_atom": 184}, "run_times": {"relaxation_and_ground_state": ["The learned potential PET-OMat, first guess at the structure, which DFT may not use (5 atoms): 13 s on 4 vCPUs (AMD EPYC).", "r²SCAN single point, 11 runs: from 13 s (5 atoms, 144 k-points, spin-polarised) to 63 s (10 atoms, 216 k-points, spin-polarised, light settings) on 4 vCPUs (Intel Xeon), summing to 6.6 min.", "r²SCAN single point, 9 runs (spin-polarised): from 13 s (10 atoms, 216 k-points, light settings) to 52 s (20 atoms, 144 k-points, light settings) on 16 vCPUs (Intel Xeon), summing to 3.6 min.", "r²SCAN relaxation, 4 runs (spin-polarised): from 16 s (5 atoms, 576 k-points, 6 steps) to 89 s (10 atoms, 240 k-points, 8 steps) on 16 vCPUs (Intel Xeon), summing to 3.2 min.", "r²SCAN relaxation (5 atoms, 576 k-points, 7 steps): 31 s on 4 vCPUs (Intel Xeon).", "r²SCAN single point, 2 runs (5 atoms, spin-polarised, light settings): 53 s (432 k-points) and 66 s (576 k-points) on 4 vCPUs (Intel Xeon).", "r²SCAN single point with band energies (10 atoms, 560 k-points, bands at 250 k-points, spin-polarised): 31 s on 16 vCPUs (Intel Xeon).", "r²SCAN single point with density of states (10 atoms, 120 k-points, 960-point k-mesh for the density of states, spin-polarised): 28 s on 16 vCPUs (Intel Xeon).", "r²SCAN+SOC single point with density of states (10 atoms, 120 k-points, 960-point k-mesh for the density of states): 85 s on 16 vCPUs (Intel Xeon).", "Together these used 3.1 vCPU-hours."]}}